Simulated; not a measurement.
{"formula": "Cs2In2(Te4O10)(TeO3)2", "space_group": "P-1", "property": "an insulator's quasiparticle gap, as photoemission measures it", "method": {"name": "G₀W₀, starting from the crystal as relaxed in r²SCAN", "program": "dft", "settings": {"start": "r²SCAN"}, "as_run": ["G₀W₀ from r²SCAN, by the DFT code, on the structure that r²SCAN relaxed in the DFT code, with the screening's full dependence on frequency and without spin–orbit coupling or phonons."], "by_quantity": ["band gap, least direct gap: G₀W₀ from r²SCAN"], "in_general": "One step of many-body perturbation theory corrects a starting functional's band edges for screened exchange and correlation. Excitons, phonons and spin–orbit coupling, which usually lower absorption edges, are left out. Started from r²SCAN it averaged 0.1 eV above 24 simple solids' measured gaps, and started from HSE06 0.3, scattering by 0.2. From r²SCAN, shallow filled d levels left gaps too narrow, by 1.4 eV in CuCl and 0.5 in ZnO, probably partly because our basis is incomplete. The DFT code calculates the quasiparticle levels. Our own scripts extrapolate them in plane waves and k-points, interpolate the corrections onto the crystal's denser bands, and for heavy atoms may estimate spin–orbit coupling from its effect in r²SCAN."}, "notes": ["G₀W₀ from r²SCAN, by the DFT code, on the structure that r²SCAN relaxed in the DFT code, with the screening's full dependence on frequency and without spin–orbit coupling or phonons."], "caution": "Some of these results are doubtful; see the notes after them.", "values": {"band_gap_by_G₀W₀_from_r²SCAN_in_eV": 5.24, "least_direct_gap_by_G₀W₀_from_r²SCAN_in_eV": 5.26, "excess_of_the_least_direct_gap_over_the_band_gap_by_G₀W₀_from_r²SCAN_in_eV": 0.02}, "structure": {"cell": {"a": 5.831, "b": 7.849, "c": 11.349, "alpha": 79.27, "beta": 89.44, "gamma": 70.03}, "sites": [["Cs", "2i", 0.1743, 0.6128, 0.3385], ["In", "1a", 0, 0, 0], ["In", "1f", 0.5, 0, 0.5], ["Te", "2i", 0.0721, 0.8276, 0.6524], ["Te", "2i", 0.2191, 0.5136, 0.9206], ["Te", "2i", 0.4856, 0.0227, 0.1655], ["O", "2i", 0.1108, 0.4708, 0.1016], ["O", "2i", 0.1683, 0.222, 0.4278], ["O", "2i", 0.1724, 0.7611, 0.9194], ["O", "2i", 0.2278, 0.5778, 0.7341], ["O", "2i", 0.2413, 0.127, 0.9025], ["O", "2i", 0.2761, 0.8928, 0.1477], ["O", "2i", 0.2884, 0.8168, 0.5296], ["O", "2i", 0.4076, 0.0775, 0.6733]], "relaxed_in": "r²SCAN", "starting_structure": "a measured one from the Crystallography Open Database"}, "notes_on_the_results": {"notes": ["Band gap by G₀W₀: 5.24 eV, indirect, from a point near k = (0.26, 0.52, 0.41) to the zone-boundary point k = (0.5, 0.5, 0.5). At their nearest, the two edges' k-points lie 0.29 Å⁻¹ apart. The least direct gap is 5.26 eV, at a point near k = (0.43, 0.62, 0.54). Other k-points, in another valley or along a flat band, lie so near an edge in energy that whether the gap is direct is too close to tell. Taken at face value, the valence band is 0.04 eV lower at the zone-boundary point k = (0, 0.5, 0.5) than at a point near k = (0.26, 0.52, 0.41), and the conduction band is about as high at a point near k = (0.5, 0.23, 0.22) as at the zone-boundary point k = (0.5, 0.5, 0.5). Here k is in the reciprocal axes of the conventional cell.", "In r²SCAN, G₀W₀'s two edge states lie 3.56 eV apart. With bare exact exchange in place of r²SCAN's exchange and correlation they would lie 11.3 eV apart, so screening takes back 6.1 eV. The quasiparticles' weights Z are 0.77 at the top and 0.81 at the bottom.", "Convergence: 12 k-points, with the screening and the empty bands cut off at 100 eV, give an unconverged 4.97 eV. Extrapolating the mesh, from 6 and 12 points, changes that by +0.02 eV. Extrapolating the basis, by runs with harder PAW files and cutoffs of up to 260 eV on a coarser mesh, and by a remainder that is fitted to higher cutoffs in small cells, changes it by +0.25 eV. An edge lies between the mesh's points, where the correction is interpolated. The numerical error is about ±0.08 eV, mostly from the basis.", "Spin–orbit coupling narrows r²SCAN's gap by 0.02 eV, and with its effect on each edge G₀W₀ would give about 5.22 eV."], "on_the_method": {"caveats": ["An edge lies between the mesh's points, where the correction is interpolated. The numerical error is about ±0.08 eV, mostly from the basis."], "uncertainty_of_the_calculation": {"band gap": "0.08 eV"}}}, "run_times": {"this_calculation": ["G₀W₀@r²SCAN quasiparticle energies with their ground state, 2 runs (26 atoms): 23 s (6 k-points, 1,205 bands, 100 eV screening cutoff) and 61 s (2 k-points, 2,431 bands, 165 eV screening cutoff) on 16 vCPUs (AMD EPYC).", "G₀W₀@r²SCAN quasiparticle energies with their ground state, 2 runs (26 atoms): 59 s (12 k-points, 1,205 bands, 100 eV screening cutoff) and 1.8 min (2 k-points, 4,685 bands, 260 eV screening cutoff) on 60 vCPUs (AMD EPYC).", "G₀W₀@r²SCAN quasiparticle energies with their ground state, 2 runs (26 atoms, 2 k-points): 27 s (1,205 bands, 100 eV screening cutoff) and 87 s (1,296 bands, 105 eV screening cutoff) on 4 vCPUs (AMD EPYC).", "r²SCAN single point with band energies, 2 runs (26 atoms, 24 k-points): 5 s (bands at 4 k-points) and 12 s (bands at 7 k-points) on 16 vCPUs.", "r²SCAN+SOC single point with band energies (26 atoms, 24 k-points, with a search for the band edges over many further k-points): 40 s on 16 vCPUs (AMD EPYC).", "Together these used 3.6 vCPU-hours."]}}